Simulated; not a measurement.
{"formula": "BiIn2MoO8", "space_group": "Cmmm", "property": "relaxed structure and formation energy", "method": {"name": "r²SCAN", "program": "dft", "known_error": "On oxides and halides in our tests, it missed measured formation enthalpies by 0.07 eV per atom and volumes by 1% on average. Its competing phases and elements may have used any of our builds. Put on one zero, their energies agreed within 0.13 meV per atom in nine of ten, but about one magnetic run in fifty ended in another state."}, "notes": ["A learned potential took the relaxation's first steps, and DFT finished it. No distortion of lower symmetry was looked for, except any that an order of spins or orbitals brings, so the crystal may be unstable against one.", "The values with spin–orbit coupling rest on a further run, with no atom moved. All the others leave it out. In our tests on four compounds of Pb, formation energies lay 0.12 eV per atom below measured enthalpies on average without the coupling, and 0.03 below with it.", "The hull is built from a list of measured and predicted phases of these elements, in the same method. Most of those were relaxed by a learned potential and then loosely by DFT, which in a few left the potential's cell as it was.", "In our tests the cohesive energies of 22 transition metals missed by 0.4 eV per atom on average, and a compound carries its elements' errors in proportion.", "Without spin–orbit coupling, which lowers free atoms of Tl, Pb, Bi and Po, the cohesive energy is too high.", "The states at the Fermi level are averaged over about 0.1 eV.", "A label such as O1 counts that element's sites, in the structure's order.", "Our list of phases has no other structure of this formula, so none was compared."], "values": {"formation_energy_eV_per_atom": -1.687, "energy_above_hull_meV_per_atom": 104, "cohesive_energy_eV_per_atom": 4.64, "band_gap_eV": 0.0, "states_at_fermi_level_per_eV_per_atom": 0.13, "unenhanced_sommerfeld_coefficient_mJ_per_K2_per_mol_of_atoms": 0.3, "density_g_per_cm3": 7.09, "volume_Å3_per_atom": 12.93, "magnetic_order": "none", "formation_energy_with_spin_orbit_eV_per_atom": -1.644, "band_gap_with_spin_orbit_eV": 0.0, "states_at_fermi_level_with_spin_orbit_per_eV_per_atom": 0.12, "dimensions_of_bonding": 3, "is_polar": false, "nearest_neighbours_Å": {"Mo–O": 1.93, "Bi–O": 2.12, "In–O": 2.13}, "neighbours": {"Bi": "6 O (2 at 2.12 and 4 at 2.27 Å) [BiO₆ octahedron, angles 70 to 110°]", "In": "6 O (2 at 2.13, 2 at 2.16 and 2 at 2.19 Å) [InO₆ octahedron, angles 74 to 101°]", "Mo": "6 O at 1.93 Å [MoO₆ octahedron, angles 84 to 96°]", "O1": "1 Bi at 2.12 Å and 2 In at 2.13 Å", "O2": "1 Mo at 1.93 Å and 2 In at 2.16 Å", "O3": "1 Mo at 1.93 Å, 1 In at 2.19 Å and 1 Bi at 2.27 Å"}, "shortest_distances_of_other_pairs_Å": {"In–In": 3.17, "Bi–Mo": 3.29, "In–Mo": 3.74, "Bi–In": 3.79}, "lowest_mixture_of_other_formulas": [{"formula": "Bi3InMo2O12", "space_group": "C2/c", "share_of_atoms": 0.5, "formation_energy_eV_per_atom": -1.822, "structure_is_by_analogy": true}, {"formula": "In2O3", "space_group": "Ia-3", "share_of_atoms": 0.301, "formation_energy_eV_per_atom": -1.851, "structure_is_from": "the Materials Project"}, {"formula": "In2Mo3O12", "space_group": "P2_1/c", "share_of_atoms": 0.157, "formation_energy_eV_per_atom": -2.044, "structure_is_from": "the Materials Project"}, {"formula": "O2", "space_group": "C2/m", "share_of_atoms": 0.042, "formation_energy_eV_per_atom": -0.028, "structure_is_from": "the Materials Project"}], "energy_above_that_mixture_meV_per_atom": 104}, "structure": {"cell": {"a": 6.781, "b": 6.953, "c": 6.581}, "sites": [["Bi", "2a", 0, 0, 0], ["In", "4l", 0, 0.5, 0.2589], ["Mo", "2d", 0, 0, 0.5], ["O", "4g", 0.312, 0, 0], ["O", "4h", 0.2844, 0, 0.5], ["O", "8n", 0, 0.1862, 0.2826]], "relaxed_in": "r²SCAN", "before_relaxation": {"source": "a calculated one from the Alexandria database", "space_group": "Cmmm", "cell": {"a": 6.883, "b": 7.089, "c": 6.662}, "sites": [["Bi", "2a", 0, 0, 0], ["In", "4l", 0, 0.5, 0.2588], ["Mo", "2d", 0, 0, 0.5], ["O", "4g", 0.3136, 0, 0], ["O", "4h", 0.2864, 0, 0.5], ["O", "8n", 0, 0.1855, 0.2829]]}}, "notes_on_the_results": {"notes": ["Through its 6 O, Bi shares edges with 2 Mo, and corners with 8 In. Through its 6 O, In shares edges with 2 In, and corners with 4 Bi and 4 Mo. Through its 6 O, Mo shares edges with 2 Bi, and corners with 8 In.", "The formation energy is relative to rhombohedral Bi, tetragonal In, bcc Mo and O₂ molecules.", "No lower state came from starting with parallel spins."]}, "run_times": {"relaxation_and_ground_state": ["The learned potential PET-MAD, first guess at the structure, which DFT may not use (12 atoms): 12 s on 4 vCPUs (Intel Xeon).", "r²SCAN single point, 5 runs (12 atoms): from 6 s (108 k-points, light settings) to 14 s (576 k-points) on 4 vCPUs (AMD EPYC), summing to 47 s.", "r²SCAN relaxation, 2 runs (12 atoms): 11 s (256 k-points, 6 steps) and 21 s (576 k-points, 5 steps) on 16 vCPUs (AMD EPYC).", "r²SCAN single point with band energies (12 atoms, 300 k-points, bands at 244 k-points): 9 s on 16 vCPUs (AMD EPYC).", "r²SCAN single point with density of states (12 atoms, 108 k-points, 864-point k-mesh for the density of states): 9 s on 16 vCPUs (AMD EPYC).", "r²SCAN+SOC single point with density of states (12 atoms, 108 k-points, 864-point k-mesh for the density of states): 23 s on 16 vCPUs (AMD EPYC).", "Together these used 23 vCPU-minutes."]}}